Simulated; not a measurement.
{"property": "core-level binding energies and their shifts (XPS)", "surface": "amorphous Al₂O₃ with 7.2 OH per nm²", "species": "CF3COOH (trifluoroacetic acid), after a reaction on the surface. It is split into C2F3O2 (bonded to the surface's Al) and H (bonded to the surface's O). Within the adsorbate 1 O–H bond opened. Within the slab 1 O–H bond opened and 1 O–H bond formed.", "structure_from": "r²SCAN+rVV10 in our DFT code relaxed it, after a search with a learned potential. That search was for the whole adsorbate and met this product on the way, so other products may lie lower, and the barrier to it wasn't calculated. In that functional it lies at -1.76 eV from the clean slab and the free adsorbate.", "series": ["Core levels of the products of the adsorption of the carboxylic acids, RCOOH, on amorphous Al₂O₃ with 7.2 OH per nm², changing the group R", "Core levels of the products of the adsorption of CF3COOH on hydroxylated amorphous oxides, changing the oxide"], "slab": "The slab was cut from a glass that the learned potential PET-MAD-S 1.6 quenched from the melt, and that r²SCAN+rVV10 relaxed to zero stress. Its lower part is held, and carries three split water molecules. That potential placed the water, and annealed the slab, and r²SCAN+rVV10 then chose among several forms. Here its cell has 36 Al, 63 O, 15 H, 2 C and 3 F in all, on 1.11 nm², which makes 0.90 of the added species per nm². This is one patch of 1.1 nm² of one glass, whose sites differ from each other and from other patches'. The clean face is metastable, as a rearranged form of a slab of 111 atoms lies about 1.0 eV lower in r²SCAN+rVV10.", "definition": "A binding energy is the energy that takes one electron out of that atom's core shell, with the other electrons relaxed and the nuclei held, as in the main line of an X-ray photoelectron spectrum (XPS). It counts from the clean face's vacuum level, with the substrate's own lines held where they are on the clean face, as spectra are aligned in practice. A measured spectrum counts from the sample's Fermi level, and so lies several eV lower, so it's the distances between the lines here, the substrate's included, that compare with one. A shift is this line less the other, so that a positive one is a higher binding energy. Its initial-state part is the change in the depth of the shell's Kohn–Sham level without a hole, and its final-state part is the rest, which is negative where the hole is better screened. Satellites, multiplets and vibrations are left out.", "method": "Plane-wave PAW DFT in VASP 6.6.1, in r²SCAN, HSE06 and PBEsol, all on that one structure, with a cutoff of 450 eV, real-space projectors, Gaussian smearing of 0.05 eV, the Γ point, and the Coulomb kernel cut off across the vacuum. The PAW files are Al_GW, O, H, C and F. Each energy is the difference of two self-consistent total energies, with and without the hole (ΔSCF). The hole is spherical and has no spin, and the rest of the core is frozen. The runs have no spin. The electron leaves the slab. Our own classical correction turns the thin slab, with a hole in every cell, into a thick solid with one hole. It treats the hole as a charge in a layered dielectric (after Komsa and Pasquarello, Phys. Rev. Lett. 110, 095505, 2013), whose permittivity is the slab's own answer to a field in r²SCAN. With a hole the bands' fillings are held, with few or no empty bands, so VASP's warnings of too few bands and of their order are expected. The energy is minimised until a step gains under 3 meV, or for at most 16 steps (twice, if those still gain over 30), in PBEsol from the ground state's orbitals, and then in each other functional from the last one's. That aims at the state which grows out of the ground state, though where the hole pulls an empty level down, electrons can drift into it. Charges are Bader's, from critic2, and count the hole's own. They're only a rough guide to a shift, since a hole makes its atom's basin swell, and the border between two atoms of one element moves easily. So a species' gain of Bader electrons overstates what the hole draws from the slab, most of all where its atom is bonded to the surface. A bond here is a distance within about 0.4 Å of the sum of two covalent radii.", "scale": "The calculation gives only differences, so each functional is made to match one measured line of each element, which no shift depends on: O 1s at 539.9 eV in H2O gas (as given by Ozaki et al., 2016); F 1s at 694.31 eV in HF gas (as given by Beach, 1985); C 1s at 290.84 eV in CH4 gas (as given by Wang and Chong, 2025); Al 2p3/2 at 72.7 eV from the Fermi level in aluminium (as given by Preobrajenski et al., 2021), with HSE06 made to match r²SCAN on AlCl3 gas instead. ", "known_errors": "Our lab check was on OH, water and small molecules on oxides, half of them on TiO₂. r²SCAN missed 14 measured shifts between two lines of one element in one sample by 0.30 eV on average, or 11% of their mean size (HSE06 by 0.31 eV and PBEsol by 0.29 eV), and by 1.1 at most, and had the right sign in 14 of the 14 of 0.2 eV or more. It missed 4 distances between lines of unlike elements by 0.34 eV on average, or 0.16% (HSE06 by 0.26 eV and PBEsol by 0.53 eV), and by 0.5 at most. That met our own marks. It had no case like this one, with such a species on this sort of substrate, so these values' errors may be larger. The scale of Al is set in a metallic crystal, and carries over to other materials less well. On such scales r²SCAN's binding energies of gases were off from measurements by -0.1 to +0.1 eV for Sn, -1.2 to -0.3 eV for Ti, -1.1 to -0.3 eV for Cr, +0.3 to +0.4 eV for Fe and +0.2 to +0.9 eV for Co (at most 0.3%), and no other element was tested. A distance between such a line and another element's has that error too, and shifts between like compounds should be surer. On the molecules by which we chose the PAW files, r²SCAN's shifts differed on average from those of all-electron PySCF, whose whole core relaxes, by 0.03 eV for O (2%; 8 molecules; 0.05 eV in the final-state part alone), 0.03 eV for F (3%; 8 molecules; 0.01 eV in the final-state part alone), 0.05 eV for C (1%; 10 molecules; 0.03 eV in the final-state part alone) and 0.15 eV for Al (6%; 6 molecules; 0.09 eV in the final-state part alone). In tests on a few insulators and semiconductors, a line moved by 0.03 eV on average and 0.16 at most with the holes twice as far apart, at the same coverage (21 holes, in PBEsol); by 0.03 eV on average and 0.10 at most with a thicker slab (9 holes, in PBEsol); by 0.01 eV on average and 0.08 at most with a finer k-mesh (15 holes, in PBEsol); by 0.03 eV on average and 0.13 at most with a cutoff of 600 eV and exact projectors (9 holes, in r²SCAN). Between our thin slabs of one compound, the distance of the substrate's own lines from each other varies by up to about 0.4 eV (0.7 in SrTiO₃). No shift of a surface species from a free molecule was checked against measurements, and such a one also has the error of the face's vacuum level. The lines are for this coverage, and include the field of the species in the other cells. In three PBEsol tests outside metals, a quarter of the coverage moved a line by 0.14 to 0.37 eV, or 14 to 27% of the species' change to the vacuum level. A line also depends on its structure: bonds 0.02 Å shorter moved one molecule's Hf 4f by 0.22 eV.", "substrate": {"about": "Its own lines are of a hole on one atom near the clean slab's middle, which is only 5 Å under its outermost atoms, moved by their initial-state shifts to the mean of that element's atoms there.", "binding_energy_eV": {"Al 2p3/2": {"r²SCAN": 79.2, "HSE06": 79.16, "PBEsol": 78.93}, "O 1s": {"r²SCAN": 536.03, "HSE06": 535.99, "PBEsol": 536.04}}, "standard_deviation_of_those_atoms'_levels_in_r²SCAN_eV": {"Al": 0.38, "O": 0.44}, "electronic_permittivity_in_the_slab's_middle_in_r²SCAN": 2.8, "change_of_the_vacuum_level_from_the_clean_face's_in_r²SCAN_eV": 0.12}, "lines": [{"line": "O 1s", "atom": "O1", "which_is": "O in C2F3O2, bonded to C, and to Al of the surface", "atoms_like_it_with_itself": 1, "bond_lengths_ang": {"C": [1.26], "surface Al": [1.87]}, "height_over_the_clean_face's_outermost_heavy_atom_ang": 0.0, "binding_energy_eV": {"r²SCAN": 537.92, "HSE06": 537.9, "PBEsol": 537.91}, "shifts": [{"from": "the substrate's own line", "eV": {"r²SCAN": 1.89, "HSE06": 1.91, "PBEsol": 1.87}, "initial-state_part_in_r²SCAN_eV": 1.25, "final-state_part_in_r²SCAN_eV": 0.64}, {"from": "free CF3COOH's O bonded to C", "eV": {"r²SCAN": -1.54, "HSE06": -1.6, "PBEsol": -1.57}, "initial-state_part_in_r²SCAN_eV": -0.33, "final-state_part_in_r²SCAN_eV": -1.21}], "in_r²SCAN": {"bader_charge_without_and_with_the_hole_e": [-1.31, -0.75], "species'_gain_of_bader_electrons_with_the_hole": 0.11, "correction_for_the_hole's_images_already_included_eV": 3.05}}, {"line": "F 1s", "atom": "F2", "which_is": "F in C2F3O2, bonded to C", "atoms_like_it_with_itself": 3, "bond_lengths_ang": {"C": [1.34]}, "height_over_the_clean_face's_outermost_heavy_atom_ang": 2.5, "binding_energy_eV": {"r²SCAN": 693.52, "HSE06": 693.58, "PBEsol": 693.43}, "shifts": [{"from": "free CF3COOH's F bonded to C", "eV": {"r²SCAN": -1.06, "HSE06": -1.04, "PBEsol": -1.11}, "initial-state_part_in_r²SCAN_eV": -0.32, "final-state_part_in_r²SCAN_eV": -0.74}], "in_r²SCAN": {"bader_charge_without_and_with_the_hole_e": [-0.66, 0.08], "species'_gain_of_bader_electrons_with_the_hole": 0.06, "correction_for_the_hole's_images_already_included_eV": 3.34}}, {"line": "C 1s", "atom": "C3", "which_is": "C in C2F3O2, bonded to 2 O and C", "atoms_like_it_with_itself": 1, "bond_lengths_ang": {"O": [1.24, 1.26], "C": [1.55]}, "height_over_the_clean_face's_outermost_heavy_atom_ang": 0.7, "rerun": "So r²SCAN and HSE06 were run again from r²SCAN's own ground state, which stops sooner, with less of that transfer, and those are the values here. Where a transfer is real, the first value may be the better one. PBEsol's correction for the images takes the new dipole too. At first r²SCAN gave 294.25 eV.", "doubt": "Its energy was slow to settle, probably as electrons drifted into a level that the hole pulls down. So every functional's value may include some or all of that transfer, and a measured line may be split, or lie higher. ", "binding_energy_eV": {"r²SCAN": 294.6, "HSE06": 294.9, "PBEsol": 294.34}, "shifts": [{"from": "free CF3COOH's C bonded to 2 O and C", "eV": {"r²SCAN": -1.79, "HSE06": -1.76, "PBEsol": -1.9}, "initial-state_part_in_r²SCAN_eV": -0.39, "final-state_part_in_r²SCAN_eV": -1.4}], "in_r²SCAN": {"bader_charge_without_and_with_the_hole_e": [1.8, 0.61], "species'_gain_of_bader_electrons_with_the_hole": 0.24, "correction_for_the_hole's_images_already_included_eV": 3.03}}, {"line": "O 1s", "atom": "O4", "which_is": "O in C2F3O2, bonded to C", "atoms_like_it_with_itself": 1, "bond_lengths_ang": {"C": [1.24]}, "hydrogen_bonds": ["accepted from O, 2.22 Å from the H", "accepted from O, 1.62 Å from the H"], "height_over_the_clean_face's_outermost_heavy_atom_ang": 0.9, "binding_energy_eV": {"r²SCAN": 537.79, "HSE06": 537.78, "PBEsol": 537.78}, "shifts": [{"from": "the substrate's own line", "eV": {"r²SCAN": 1.76, "HSE06": 1.79, "PBEsol": 1.74}, "initial-state_part_in_r²SCAN_eV": 1.22, "final-state_part_in_r²SCAN_eV": 0.54}, {"from": "free CF3COOH's O bonded to C", "eV": {"r²SCAN": -1.67, "HSE06": -1.71, "PBEsol": -1.7}, "initial-state_part_in_r²SCAN_eV": -0.36, "final-state_part_in_r²SCAN_eV": -1.31}], "in_r²SCAN": {"bader_charge_without_and_with_the_hole_e": [-1.23, -0.69], "species'_gain_of_bader_electrons_with_the_hole": 0.13, "correction_for_the_hole's_images_already_included_eV": 3.1}}, {"line": "C 1s", "atom": "C5", "which_is": "C in C2F3O2, bonded to 3 F and C", "atoms_like_it_with_itself": 1, "bond_lengths_ang": {"F": [1.33, 1.34, 1.35], "C": [1.55]}, "height_over_the_clean_face's_outermost_heavy_atom_ang": 1.6, "binding_energy_eV": {"r²SCAN": 297.75, "HSE06": 298.03, "PBEsol": 297.5}, "shifts": [{"from": "free CF3COOH's C bonded to 3 F and C", "eV": {"r²SCAN": -1.38, "HSE06": -1.35, "PBEsol": -1.42}, "initial-state_part_in_r²SCAN_eV": -0.5, "final-state_part_in_r²SCAN_eV": -0.88}], "in_r²SCAN": {"bader_charge_without_and_with_the_hole_e": [1.87, 0.94], "species'_gain_of_bader_electrons_with_the_hole": 0.08, "correction_for_the_hole's_images_already_included_eV": 3.24}}, {"line": "Al 2p3/2", "atom": "Al6", "which_is": "surface Al bonded to 4 O, and to O of the species", "atoms_like_it_with_itself": 1, "bond_lengths_ang": {"O": [1.8, 1.87, 1.93, 1.94], "species O": [1.87]}, "height_over_the_clean_face's_outermost_heavy_atom_ang": -1.8, "binding_energy_eV": {"r²SCAN": 79.7, "HSE06": 79.67, "PBEsol": 79.42}, "shifts": [{"from": "the substrate's own line", "eV": {"r²SCAN": 0.5, "HSE06": 0.51, "PBEsol": 0.48}, "initial-state_part_in_r²SCAN_eV": 0.3, "final-state_part_in_r²SCAN_eV": 0.2}], "in_r²SCAN": {"bader_charge_without_and_with_the_hole_e": [2.52, 2.98], "correction_for_the_hole's_images_already_included_eV": 2.77}}, {"line": "O 1s", "atom": "O7", "which_is": "surface O bonded to 2 H and Al", "atoms_like_it_with_itself": 1, "bond_lengths_ang": {"H": [0.97, 1.01], "Al": [1.91]}, "hydrogen_bonds": ["donated to O, 1.62 Å from the H"], "height_over_the_clean_face's_outermost_heavy_atom_ang": 0.0, "binding_energy_eV": {"r²SCAN": 540.05, "HSE06": 540.08, "PBEsol": 539.89}, "shifts": [{"from": "the substrate's own line", "eV": {"r²SCAN": 4.02, "HSE06": 4.09, "PBEsol": 3.84}, "initial-state_part_in_r²SCAN_eV": 2.6, "final-state_part_in_r²SCAN_eV": 1.42}], "in_r²SCAN": {"bader_charge_without_and_with_the_hole_e": [-1.38, null], "correction_for_the_hole's_images_already_included_eV": 2.99}}, {"line": "O 1s", "atom": "O8", "which_is": "surface O bonded to H and 2 Al", "atoms_like_it_with_itself": 1, "bond_lengths_ang": {"H": [1.02], "Al": [1.8, 1.81]}, "hydrogen_bonds": ["donated to O, 1.61 Å from the H"], "height_over_the_clean_face's_outermost_heavy_atom_ang": -2.5, "binding_energy_eV": {"r²SCAN": 538.15, "HSE06": 538.14, "PBEsol": 538.05}, "shifts": [{"from": "the substrate's own line", "eV": {"r²SCAN": 2.12, "HSE06": 2.15, "PBEsol": 2.01}, "initial-state_part_in_r²SCAN_eV": 1.52, "final-state_part_in_r²SCAN_eV": 0.6}], "in_r²SCAN": {"bader_charge_without_and_with_the_hole_e": [-1.56, -0.91], "correction_for_the_hole's_images_already_included_eV": 2.65}}, {"line": "O 1s", "atom": "O9", "which_is": "surface O bonded to 3 Al", "atoms_like_it_with_itself": 1, "bond_lengths_ang": {"Al": [1.81, 1.83, 1.9]}, "hydrogen_bonds": ["accepted from O, 1.61 Å from the H"], "height_over_the_clean_face's_outermost_heavy_atom_ang": -2.9, "binding_energy_eV": {"r²SCAN": 536.27, "HSE06": 536.24, "PBEsol": 536.33}, "shifts": [{"from": "the substrate's own line", "eV": {"r²SCAN": 0.24, "HSE06": 0.25, "PBEsol": 0.29}, "initial-state_part_in_r²SCAN_eV": 0.15, "final-state_part_in_r²SCAN_eV": 0.09}], "in_r²SCAN": {"bader_charge_without_and_with_the_hole_e": [-1.63, -0.94], "correction_for_the_hole's_images_already_included_eV": 2.65}}], "agreement_of_the_functionals": {"shifts_whose_sign_they_agree_on": 11, "shifts_whose_sign_they_disagree_on": 0, "their_mean_span": "0.09 eV, or 5% of the shifts' mean size"}, "clean_face's_top_atoms'_binding_energies_in_r²SCAN_eV": ["O bonded to H and 2 Al, 1.3 Å deep: 537.32", "O bonded to H and 2 Al, 2.4 Å deep: 537.54", "Al bonded to 5 O, 1.4 Å deep: 79.40", "Al bonded to 5 O, 3.2 Å deep: 79.84", "O bonded to H and Al, 0.0 Å deep: 536.31", "O bonded to H and Al, 0.5 Å deep: 537.19", "O bonded to H and 3 Al, 2.9 Å deep: 537.35", "Al bonded to 6 O, 2.8 Å deep: 79.67", "O bonded to 3 Al, 2.8 Å deep: 535.97", "O bonded to 3 Al, 2.8 Å deep: 536.76", "Al bonded to 4 O, 3.0 Å deep: 79.31", "O bonded to 2 Al, 2.5 Å deep: 535.84"], "structure": {"about": "In Å, with z along the outward normal. The atoms with lines are numbered, and the rest of the species and the slab's nearest atoms follow.", "cell_ang": [[10.363, 0.0, 0.0], [-0.074, 10.699, 0.0], [0.0, 0.0, 24.0]], "atoms": ["O1 0.00 0.00 0.00", "F2 -1.27 0.15 2.57", "C3 -0.17 -0.96 0.79", "O4 0.53 -1.97 0.97", "C5 -1.44 -0.81 1.66", "Al6 0.63 0.08 -1.75", "O7 2.82 -2.83 0.06", "O8 6.01 -1.85 -2.47", "O9 3.58 -2.67 -2.87", "F -1.76 -1.94 2.30", "F -2.49 -0.47 0.90", "H 3.51 -2.16 0.08", "H 2.02 -2.41 0.51", "H 5.06 -2.21 -2.44", "Al 5.70 -0.15 -2.96", "O 1.69 -1.36 -1.89", "Al 3.82 -4.33 -3.55", "Al 6.95 -3.02 -3.47", "Al 2.73 -1.14 -3.42", "O 2.01 1.26 -1.29", "Al 2.12 -3.07 -1.71", "O -0.93 -0.88 -2.33", "O -0.43 1.57 -2.39", "H 0.05 -3.69 -0.36", "O 1.73 0.42 -3.75", "O 2.50 -4.76 -2.31", "H 1.74 2.09 -0.86", "O 4.00 -0.05 -2.68", "O 5.72 -4.11 -3.96", "Al -1.76 0.56 -2.93", "O 0.64 -4.01 -1.04", "O 7.94 -1.98 -4.47", "O 2.81 -4.25 -5.05", "O 5.91 0.09 -4.69", "Al 3.02 1.48 -2.81"]}, "run_times": ["the ground state of a slab in VASP, in PBEsol and then r²SCAN and then HSE06, with its answer to a field (119 atoms): 582 s on 16 vCPUs (Intel Xeon).", "a core hole of a slab in VASP, in PBEsol and then r²SCAN and then HSE06, 9 runs (119 atoms): 376 to 786 s each on 16 vCPUs (AMD EPYC, Intel Xeon).", "a core hole of a slab in VASP, in r²SCAN and then HSE06 (119 atoms): 755 s on 16 vCPUs (AMD EPYC)."]}